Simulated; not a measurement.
{"formula": "RaIrF6", "space_group": "R-3", "property": "refractive index and optical absorption", "method": {"name": "r²SCAN by independent particles, moved to HSE06's gap, without excitons, local fields, phonons or spin–orbit coupling", "program": "dft", "known_error": "We have no test on magnets, and in our tests on 54 other crystals with direct gaps over 1.2 eV, it missed the refractive index measured below the gap by 3% on average."}, "notes": ["Spin–orbit coupling, which is left out, may change the gap and this spectrum.", "The onsets share the error of HSE06's gap. In our one test on a magnet of a 4d or 5d metal HSE06's gap was about 2 eV wider than the measured one, and in 44 magnetic insulators of 3d metals it missed by 0.7 eV on average.", "Coordinates of k are in the reciprocal axes of the conventional cell.", "The remaining notes are on the crystal's structure and ground state.", "Nearly all the compounds of Ra from which the hull is built are copies of like elements' compounds, so a missing competing phase is likelier than usual.", "With spin–orbit coupling a gap in r²SCAN is usually too narrow, so it needn't be nearer the real one than the gap without.", "The magnetic orders were compared without spin–orbit coupling, which is strong on Ir, and can change which is lowest.", "r²SCAN can choose the wrong magnetic order, or give one to a crystal that really has none."], "caution": "Some of these results are doubtful; see the notes after them.", "structure": {"cell": {"a": 7.518, "c": 7.41}, "sites": [["Ra", "3a", 0, 0, 0], ["Ir", "3b", 0, 0, 0.5], ["F", "18f", 0.0665, 0.2293, 0.6613]], "relaxed_in": "r²SCAN", "starting_structure": "a calculated one, made by putting other elements into a structure from the Materials Project or the Crystallography Open Database, with its cell estimated from like compounds, by learned potentials and a fit to DFT's volumes"}, "values": {"refractive_index_at_long_wavelengths": 1.67, "electronic_permittivity": 2.79, "refractive_index_at_589_nm": 1.74, "refractive_index_at_589_nm_by_polarisation": {"across c": 1.74, "along c": 1.76}, "birefringence_at_long_wavelengths": 0.062, "birefringence_at_589_nm": 0.094, "abbe_number": null, "onset_of_direct_absorption_at_1_per_μm_eV": 2.24, "onset_above_band_gap_eV": 0.07, "onset_of_direct_absorption_at_10_per_μm_eV": 5.42, "direct_absorption_at_589_nm_per_μm": 0, "efficiency_of_an_ideal_solar_cell_0.5_μm_thick_by_direct_absorption_percent": 4.7}, "ground_state": {"method": "r²SCAN", "program": "dft", "energy_above_hull_meV_per_atom": 0, "magnetic_order": "ferromagnetic", "kind_of_order_is_decided_in_this_method": false}, "notes_on_the_results": {"notes": ["Every transition is moved up by 1.61 eV, which makes the least direct gap 2.23 eV, as in HSE06. The band gap in HSE06 is 2.16 eV, and without phonons nothing is absorbed between the two.", "The transition across r²SCAN's least direct gap, at the zone-boundary point k = (0.5, 0.5, 0), is forbidden or nearly so: its Kane energy 2|p|²/m is under 0.01 eV. No transition at that point up to 3.0 eV higher has a mean Kane energy of 1 eV.", "The polarisations' onsets lie close together: their spread, from where one reaches 1 per μm to where all do, is 0.03 eV.", "Up to 9 eV, the mean ε₂, smoothed by 0.1 eV, has peaks of 0.53 at 2.3 eV and 1.6 at 6.2 eV.", "The mean index doesn't rise from 656 nm to 486, where it is 1.71 and 1.63, so it has no Abbe number.", "Sunlight (AM1.5G) offers 11.3 mA/cm² above the band gap of 2.16 eV, of which a film 500 nm thick on a mirror, with no reflection at its front, absorbs 2.8 by direct transitions. With only the radiative loss of a perfect absorber with that gap, a film's efficiency would be 4.7%. That is as uncertain as the absorption near the edge.", "The shift exceeds the gap that it corrects, so the strength of the absorption near the edge is uncertain. Where that absorption is strong, the index is uncertain too, even at long wavelengths. In a magnet one shift for all transitions is crude, and those within an ion's own shell, which colour many such crystals, are missing. Its magnetic order, with its orbitals, has less symmetry than the given structure, and so adds to any difference between polarisations. Domains, or warmth, would average that part out. If p, d or f levels of Ir form a band edge, spin–orbit coupling mixes them, which can brighten a weak or forbidden transition, though not one that parity forbids.", "The order of its spins splits polarisations that the given structure makes alike, so the spread of the onsets is unsure, and the birefringence may owe something to that order.", "The remaining notes are on the crystal's structure and ground state.", "The magnetic order is undecided, since the lowest states are too close to rank with confidence.", "A distortion to a lower symmetry strains the crystal by up to 2.2% and shifts atoms by up to 0.02 Å, which is averaged out in the structure that is given.", "Without a U, the gap in r²SCAN of a compound with moments on an open d shell can be several times too narrow."]}, "run_times": {"this_property": ["HSE06 single point with band energies (8 atoms, 60 k-points, bands at 10 k-points, spin-polarised): 27 s on 16 vCPUs (AMD EPYC).", "r²SCAN single point with independent-particle optics, 2 runs (8 atoms, 360 k-points, spin-polarised): 45 s (1 k-point for the optics, 22 empty bands) and 5.2 min (36 empty bands, k·p interpolation between the k-points) on 16 vCPUs (AMD EPYC).", "Together these used 1.7 vCPU-hours."]}}